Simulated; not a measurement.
{"formula": "CuIn3P2Te2", "space_group": "P-4m2", "property": "band gap under pressure", "method": {"name": "r²SCAN+rVV10, from cells of slightly less and more volume with the shape and atoms relaxed, at 0 K", "program": "dft", "known_error": "In our tests of r²SCAN on nine mostly stiff crystals without moments, the gap's dE/d ln V was on average 1.0 eV from the measured one and its dE/dP 7 meV per GPa, though a soft crystal's error per GPa can be many times that."}, "notes": ["The remaining notes are on the crystal's structure and ground state.", "The ground state's two gaps alone don't show whether spin–orbit coupling has inverted the bands.", "r²SCAN+rVV10 puts Cu's and Ag's filled d levels too high, so such a compound's gap is typically 0.6 to 1.1 eV too narrow, and can close.", "With spin–orbit coupling a gap in r²SCAN+rVV10 is usually too narrow, unless the bands are inverted, so it needn't be nearer the real one than the gap without."], "caution": "Some of these results are doubtful; see the notes after them.", "structure": {"cell": {"a": 4.264, "c": 12.131}, "sites": [["Cu", "1a", 0, 0, 0], ["In", "1d", 0, 0, 0.5], ["In", "2f", 0.5, 0.5, 0.2638], ["P", "2g", 0, 0.5, 0.3816], ["Te", "2g", 0, 0.5, 0.8846]], "relaxed_in": "r²SCAN+rVV10", "starting_structure": "a calculated one, made by putting other elements into a structure from the Materials Project or the Crystallography Open Database and relaxing it with the learned potential PET-OMat"}, "values": {"gap_slope_with_pressure_meV_per_GPa": 71.6, "gap_slope_with_log_volume_eV": -4.36, "least_direct_gap_slope_with_log_volume_eV": -4.36, "hydrostatic_bulk_modulus_GPa": 60.8}, "ground_state": {"method": "r²SCAN+rVV10", "program": "dft", "energy_above_hull_meV_per_atom": 12, "band_gap_eV": 0.31, "band_gap_with_spin_orbit_eV": 0.19, "magnetic_order": "none"}, "notes_on_the_results": {"notes": ["With 1% less and more volume (steps of 0.01 in ln V), and the shape and atoms relaxed, the pressure changes by +0.62 and −0.59 GPa, which is a bulk modulus of 60.8 GPa. Each 1% of volume changes a by 0.34% and c by 0.33%.", "The r²SCAN+rVV10 gap changes by +44 meV when squeezed and by −44 meV when stretched, so dE/d ln V is −4.36 eV and dE/dP is 71.6 meV per GPa.", "The gap stays direct, so the least direct gap has nearly the same slope.", "Spin–orbit coupling may invert the bands, and these values, which leave it out, could then be far off."]}, "run_times": {"this_property": ["r²SCAN+rVV10 relaxation in a fixed cell, 5 runs (8 atoms, 243 k-points): from 11 s (1 step) to 33 s (4 steps) on 16 vCPUs (AMD EPYC), summing to 1.9 min.", "r²SCAN+rVV10 single point with band energies, 3 runs (8 atoms, 100 k-points, bands at 30 k-points): 21 to 22 s each on 4 vCPUs (AMD EPYC), summing to 64 s.", "Together these used 35 vCPU-minutes."]}}